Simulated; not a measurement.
{"formula": "Ba2AcNpS6", "space_group": "P2_1/c", "property": "relaxed structure and formation energy", "method": {"name": "r²SCAN+rVV10", "program": "dft", "known_error": "On compounds of Pa to Cm in our tests, with or without rVV10, it missed over 50 measured formation enthalpies by 0.07 to 0.08 eV per atom and 147 volumes by 2.2% on average."}, "notes": ["A learned potential took the relaxation's first steps, and DFT finished it. No distortion of lower symmetry was looked for, except any that an order of spins or orbitals brings, so the crystal may be unstable against one.", "The values with spin–orbit coupling rest on a further run, with no atom moved and the spins started along c. All the others leave it out. With Pa to Cm we haven't tested the coupling's effect on the formation energy against measurement, and it can differ much between functionals and between programs.", "The hull is built from a list of measured and predicted phases of these elements, in the same method. Most of those were relaxed by a learned potential and then loosely by DFT, which in a few left the potential's cell as it was.", "In our tests the cohesive energies of Th to Cm missed by up to 1 eV per atom.", "A label such as S1 counts that element's sites, in the structure's order.", "The formation energy is relative to bcc Ba, fcc Ac, α-Np and orthorhombic S₈.", "Our list of phases has no other structure of this formula, so none was compared.", "A partly filled 5f shell has several states in r²SCAN, and a calculation can end in one that is up to 0.1 eV per atom above the lowest, with another gap and another ranking of the magnetic orders.", "The moments on neptunium are the spins alone, without the orbital moment, which opposes the spin and is usually as large or larger. The real moments on neptunium, and their order, may be quite different, or they may vanish.", "Actinium and neptunium have no stable isotopes, so this crystal is radioactive.", "r²SCAN+rVV10 can choose the wrong magnetic order, or give one to a crystal that really has none."], "values": {"formation_energy_eV_per_atom": -2.136, "energy_above_hull_meV_per_atom": 101, "cohesive_energy_eV_per_atom": 5.3, "band_gap_eV": 0.86, "gap_is_direct": false, "least_direct_gap_eV": 0.87, "density_g_per_cm3": 5.24, "volume_Å3_per_atom": 29.5, "magnetic_order": "antiferromagnetic", "kind_of_order_is_decided_in_this_method": true, "net_moment_μB_per_formula_unit": 0.0, "formation_energy_with_spin_orbit_eV_per_atom": -2.144, "band_gap_with_spin_orbit_eV": 0.79, "dimensions_of_bonding": 3, "is_polar": false, "nearest_neighbours_Å": {"Np–S": 2.6, "Ac–S": 2.91, "Ba–S": 3.13}, "neighbours": {"Ba": "8 S at 3.13 to 3.73 Å [1 more S at 4.37 Å]", "Ac": "6 S (2 at 2.91, 2 at 2.93 and 2 at 2.94 Å) [AcS₆ octahedron]", "Np": "6 S (4 at 2.60 and 2 at 2.63 Å) [NpS₆ octahedron]", "S1": "1 Np at 2.60 Å, 1 Ac at 2.91 Å and 2 Ba at 3.13 and 3.18 Å", "S2": "1 Np at 2.60 Å, 1 Ac at 2.94 Å and 3 Ba (1 at 3.15, 1 at 3.43 and 1 at 3.73 Å)", "S3": "1 Np at 2.63 Å, 1 Ac at 2.93 Å and 3 Ba (1 at 3.18, 1 at 3.39 and 1 at 3.72 Å)"}, "lowest_mixture_of_other_formulas": [{"formula": "Ba4NpS6", "space_group": "R-3c", "share_of_atoms": 0.44, "formation_energy_eV_per_atom": -2.325, "structure_is_by_analogy": true}, {"formula": "Ac2NpS5", "space_group": "Pnma", "share_of_atoms": 0.32, "formation_energy_eV_per_atom": -2.372, "structure_is_from": "Alexandria"}, {"formula": "Ba2NpS6", "space_group": "P4_2/nmc", "share_of_atoms": 0.18, "formation_energy_eV_per_atom": -1.792, "structure_is_by_analogy": true}, {"formula": "AcS2", "space_group": "Pnma", "share_of_atoms": 0.06, "formation_energy_eV_per_atom": -2.207, "structure_is_by_analogy": true}], "energy_above_that_mixture_meV_per_atom": 101}, "structure": {"cell": {"a": 7.317, "b": 7.682, "c": 12.732, "beta": 124.46}, "sites": [["Ba", "4e", 0.2724, 0.0694, 0.7507], ["Ac", "2a", 0, 0, 0], ["Np", "2d", 0.5, 0, 0.5], ["S", "4e", 0.1576, 0.0359, 0.2664], ["S", "4e", 0.2637, 0.6832, 0.0528], ["S", "4e", 0.3789, 0.2142, 0.0592]], "relaxed_in": "r²SCAN+rVV10", "before_relaxation": {"source": "a calculated one from the Alexandria database", "space_group": "P2_1/c", "cell": {"a": 7.361, "b": 7.73, "c": 12.854, "beta": 124.44}, "sites": [["Ba", "4e", 0.2712, 0.067, 0.7498], ["Ac", "2a", 0, 0, 0], ["Np", "2d", 0.5, 0, 0.5], ["S", "4e", 0.1627, 0.0351, 0.2664], ["S", "4e", 0.2674, 0.687, 0.0524], ["S", "4e", 0.376, 0.2166, 0.0586]]}}, "notes_on_the_results": {"notes": ["Through its 8 S, Ba shares faces with 1 Ac and 1 Np, edges with 4 Ba, 2 Ac and 2 Np, and corners with 6 Ba, 1 Ac and 1 Np. Through its 6 S, Ac shares faces with 2 Ba, edges with 4 Ba, and corners with 2 Ba and 6 Np. Through its 6 S, Np shares faces with 2 Ba, edges with 4 Ba, and corners with 2 Ba and 6 Ac.", "Its gap is called direct or indirect in the zone of the magnetic cell, which is twice as large as the crystal's primitive cell and folds its bands. r²SCAN puts the filled 5f levels of neptunium too high and the empty ones too low, so the real gap may be much wider than r²SCAN's."]}, "run_times": {"relaxation_and_ground_state": ["The learned potential PET-OMat, first guess at the structure, which DFT may not use (20 atoms): 8 s on 4 vCPUs (AMD EPYC).", "r²SCAN+rVV10 single point, 13 runs (spin-polarised): from 41 s (20 atoms, 24 k-points, light settings) to 3.7 min (20 atoms, 96 k-points) on 16 vCPUs (Intel Xeon), summing to 26 min.", "r²SCAN+rVV10 single point (20 atoms, 24 k-points, light settings): 66 s on 4 vCPUs (Intel Xeon).", "r²SCAN+rVV10 relaxation (20 atoms, 36 k-points, spin-polarised, 5 steps): 4.7 min on 16 vCPUs (Intel Xeon).", "r²SCAN+rVV10 single point with band energies, 3 runs (40 atoms, spin-polarised): from 3.0 min (12 k-points, bands at 12 k-points) to 9.7 min (36 k-points, bands at 54 k-points) on 16 vCPUs (Intel Xeon), summing to 20 min.", "r²SCAN+rVV10+SOC single point with band energies (40 atoms, 12 k-points, bands at 12 k-points): 73 min on 16 vCPUs (Intel Xeon).", "Together these used 33 vCPU-hours."]}}